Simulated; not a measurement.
{"formula": "Cs3AlTe3", "space_group": "P2_1/c", "property": "lattice thermal conductivity", "of": {"temperature_K": 300}, "method": {"name": "the phonons' Boltzmann equation with three-phonon, four-phonon and isotope scattering, and wave-like tunnelling between branches, on forces from r²SCAN+rVV10", "program": "The DFT code, phono3py 4.13 and FourPhonon 1.3, with our own scripts for the force constants", "known_error": "In our test of r²SCAN near 300 K on 7 crystals with such strongly damped phonons, it was typically a factor of 1.4 from the measured value, and mostly too low."}, "notes": ["The conductivity is a mean over directions, for the perfect lattice as it is at 0 K, whether or not that survives to this temperature.", "The force constants were fitted to the forces in 70 randomly displaced supercells, with Born charges found by perturbation theory with r²SCAN.", "The strongest bonds set the cubic forces' share, which says little of a loosely held atom.", "The carriers' medians are weighted by the heat that each mode carries, and that of the free path needn't be the product of the other two. These medians follow whichever modes still carry the heat, so more scattering can raise them.", "Branches are counted from the lowest at each wavevector.", "The phonons' mesh has 175 wavevectors, and a listed mode's share of the heat is that of all its equivalent wavevectors together. The modes nearest Γ also stand for the longer waves that the mesh misses, so their shares, and those of the lowest frequencies, depend on the mesh. The four-phonon rates are sampled at random, so the lifetime and share of a mode that is scattered mostly that way can be far off.", "Tunnelling between branches is in the conductivity, and is left out of the shares of the heat and of the medians.", "An element's sites are numbered in the order in which the structure lists them.", "Wavevectors q are in the reciprocal axes of the conventional cell.", "The values leave out spin–orbit coupling.", "The remaining notes are on the crystal's structure and ground state.", "The gap in r²SCAN+rVV10 is typically 20 to 30% too narrow, by our tests.", "With spin–orbit coupling a gap in r²SCAN+rVV10 is usually too narrow, so it needn't be nearer the real one than the gap without."], "caution": "Some of these results are doubtful; see the notes after them.", "values": {"conductivity_W_per_m_K": 0.23, "conductivity_by_axis_W_per_m_K": {"a": 0.24, "b": 0.19, "c": 0.24}, "principal_conductivities_W_per_m_K": [0.19, 0.23, 0.29], "isotopically_pure_conductivity_W_per_m_K": 0.23, "conductivity_in_100_nm_grains_W_per_m_K": 0.22, "conductivity_by_axis_within_one_100_nm_grain_W_per_m_K": {"a": 0.22, "b": 0.17, "c": 0.23}, "frequency_below_which_heat_is_carried_in_100_nm_grains_cm-1": {"50%": 17, "90%": 71}, "percent_of_heat_by_the_lowest_three_branches_in_100_nm_grains": 59, "lattice_thermal_diffusivity_mm2_per_s": 0.26, "isochoric_heat_capacity_MJ_per_m3_K": 0.91, "heat_carriers": {"median_free_path_nm": 6.9, "median_speed_km_per_s": 1.0, "median_lifetime_ps": 5.3, "percent_of_heat_capacity_that_carries_half_the_heat": 0.8}, "frequency_below_which_heat_is_carried_cm-1": {"50%": 16, "90%": 66}, "percent_of_heat_by_frequency_cm-1": {"0 to 50": 85, "50 to 100": 10, "100 to 150": 0, "150 to 200": 0, "200 to 250": 0, "250 to 300": 1, "over 300": 4}, "percent_of_heat_by_branch": {"1": 27, "2": 21, "3": 14, "4": 6, "5": 2, "6": 1, "7 to 84": 28}, "modes_that_carry_the_most_heat": [{"branch": 1, "at": "q = (1/7, 0, −1/5)", "equivalent_wavevectors": 2, "frequency_cm-1": 7, "speed_km_per_s": 1.6, "lifetime_ps": 29, "percent_of_heat": 4.4}, {"branch": 1, "at": "q = (1/7, 1/5, −1/5)", "equivalent_wavevectors": 4, "frequency_cm-1": 8, "speed_km_per_s": 1.4, "lifetime_ps": 19, "percent_of_heat": 3.6}, {"branch": 1, "at": "q = (1/7, 1/5, 0)", "equivalent_wavevectors": 4, "frequency_cm-1": 8, "speed_km_per_s": 1.1, "lifetime_ps": 22, "percent_of_heat": 2.5}, {"branch": 2, "at": "q = (1/7, 0, 0)", "equivalent_wavevectors": 2, "frequency_cm-1": 6, "speed_km_per_s": 0.83, "lifetime_ps": 57, "percent_of_heat": 2.5}, {"branch": 3, "at": "q = (0, 1/5, 0)", "equivalent_wavevectors": 2, "frequency_cm-1": 10, "speed_km_per_s": 2.0, "lifetime_ps": 13, "percent_of_heat": 2.3}, {"branch": 2, "at": "q = (1/7, 1/5, 0)", "equivalent_wavevectors": 4, "frequency_cm-1": 10, "speed_km_per_s": 1.4, "lifetime_ps": 11, "percent_of_heat": 2.2}, {"branch": 3, "at": "q = (1/7, 0, 0)", "equivalent_wavevectors": 2, "frequency_cm-1": 17, "speed_km_per_s": 2.5, "lifetime_ps": 5.8, "percent_of_heat": 2.2}, {"branch": 3, "at": "q = (1/7, 1/5, 0)", "equivalent_wavevectors": 4, "frequency_cm-1": 18, "speed_km_per_s": 2.3, "lifetime_ps": 4.2, "percent_of_heat": 2.1}], "heat_capacity_weighted_anharmonic_linewidth_percent_of_frequency": 6.2, "cubic_forces_at_classical_thermal_displacements_percent_of_harmonic": 26, "four_phonon_percent_of_heat_carrying_phonons_scattering": 20, "tunnelling_percent_of_conductivity": 47}, "structure": {"cell": {"a": 9.04, "b": 14.28, "c": 11.875, "beta": 125.96}, "sites": [["Cs", "4e", 0.1239, 0.1232, 0.4896], ["Cs", "4e", 0.1445, 0.0825, 0.8861], ["Cs", "4e", 0.3795, 0.6853, 0.5879], ["Al", "4e", 0.4304, 0.0602, 0.3401], ["Te", "4e", 0.1405, 0.1659, 0.1925], ["Te", "4e", 0.3595, 0.6099, 0.8887], ["Te", "4e", 0.3865, 0.5634, 0.2656]], "relaxed_in": "r²SCAN+rVV10", "starting_structure": "a measured one from the Crystallography Open Database"}, "ground_state": {"method": "r²SCAN+rVV10", "program": "dft", "energy_above_hull_meV_per_atom": 0, "magnetic_order": "none"}, "notes_on_the_results": {"notes": ["The direction of the lowest principal value lies along b.", "The conductivity would be 15% higher without four-phonon scattering, and unchanged in the relaxation-time approximation.", "Our own correction for the longest sound waves, which phono3py's mesh samples poorly, gives 8% of the conductivity.", "The grains' walls are taken to scatter every phonon. The conductivity in grains includes 0.11 W/(m K) of tunnelling, which was calculated again with the walls' scattering added to the modes' widths. The values by axis within one grain include tunnelling.", "Tunnelling isn't calculated again for the mean values without four-phonon scattering and with one isotope of each element, but is held at 0.11 W/(m K).", "By the fitted force constants, the lowest optical mode at Γ is 15 cm⁻¹, moving the atoms mostly along a, with 50% of its kinetic energy on Cs (22% on Cs2 and 19% on Cs1) and 47% on Te (19% on Te2 and 17% on Te3); and the lowest mode of the waves that double the cell, at q = (0, 1/2, 0), is 10 cm⁻¹, with 49% of its kinetic energy on Cs (18% on Cs1 and 17% on Cs2) and 48% on Te (17% on Te2 and 17% on Te3). Under 40 cm⁻¹ the fit can be off by tens of cm⁻¹, and can hide a weak instability. A mode can be low because its atoms are heavy, so these shares needn't show which atom is held most loosely.", "At 300 K its phonons are strongly damped. Heat then also shifts their frequencies, which is left out, and can change the value by a third or more.", "A separate calculation of its harmonic spectrum, by frozen waves, found no imaginary mode at its own wavevectors.", "The remaining notes are on the crystal's structure and ground state.", "The ground state's band edges weren't searched for again with spin–orbit coupling, so its gap with that may be too wide."]}, "run_times": {"this_property": ["Drawing of randomly displaced supercells: 2 s on 4 vCPUs (Intel Xeon).", "r²SCAN+rVV10 single point, 74 runs: from 12 s (84 atoms, 2 k-points) to 3.5 min (140 atoms, 4 k-points) on 16 vCPUs, summing to 52 min.", "r²SCAN DFPT permittivity and Born charges with their ground state (28 atoms, 12 k-points, further k-points of its own for the field's response): 7 s on one H100 GPU.", "phono3py and FourPhonon, phonon Boltzmann transport with three-phonon scattering and randomly sampled four-phonon processes, after a fit of force constants to given forces (28 atoms, 175 three-phonon q-points): 6.2 min on 16 vCPUs (Intel Xeon).", "Together these used 15 vCPU-hours and 7 s of an H100."]}}